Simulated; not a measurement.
{"formula": "PdPtSi", "space_group": "Pnma", "property": "band gap", "method": {"name": "HSE06, without phonons or spin–orbit coupling", "program": "dft", "known_error": "In our tests HSE06 closed several narrow gaps, of up to 0.3 eV, and an optical one of 0.75 eV. A zero can also be false where the real crystal has a lower symmetry."}, "structure": {"cell": {"a": 6.424, "b": 3.751, "c": 7.224}, "sites": [["Pd", "4c", 0.029, 0.25, 0.1544], ["Pt", "4c", 0.1401, 0.25, 0.5747], ["Si", "4c", 0.2576, 0.25, 0.8812]], "relaxed_in": "r²SCAN", "starting_structure": "a guess, made by putting other elements into another crystal's structure, and relaxing or resizing it with learned potentials"}, "values": {"band_gap_eV": 0.0, "band_gap_with_spin_orbit_eV": null}, "ground_state": {"method": "r²SCAN", "program": "dft", "energy_above_hull_meV_per_atom": 0, "band_gap_eV": 0.0, "band_gap_with_spin_orbit_eV": 0.0, "magnetic_order": "none"}, "notes_on_the_results": {"notes": ["HSE06 with spin–orbit coupling wasn't run, since so plain a metal would have no gap with it either."]}, "run_times": {"this_property": ["HSE06 single point with band energies (12 atoms, 108 k-points, bands at 9 k-points): 41 s on 16 vCPUs (AMD EPYC)."]}}